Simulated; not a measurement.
{"formula": "Sc6GaAl3", "space_group": "P2_1/m", "property": "orbital make-up of the electronic states", "method": {"name": "r²SCAN, with Löwdin's projections of the states", "program": "our DFT code", "known_error": "In our tests on 61 crystals, our DFT code and VASP agreed within 0.05 eV on a centre and 1 point on a share nine times in ten, but another choice of orbitals often changes a share by 10 to 60% of itself, and typically moves a centre by 0.1 eV, or by 0.3 for an early metal's d and 0.7 for a metal's p."}, "notes": ["Our DFT code projects the states on free atoms' orbitals, made orthogonal by Löwdin's method, and our own script averages over energy, so counts and shares are approximate.", "A shell's centre is the mean energy of the middle 80% of its filled states, over all its element's atoms, and its marks are the means around their 10% and 90% points. Its count includes its share of the bonds, so a formally empty shell has one too.", "Energies are from the Fermi level, and states are counted down to −17 eV. A shell may have gaps between its marks, so its centre is a mean and needn't be a level. Weight in a distant band can pull a mark far out, and the centre too.", "Densities of states are of both spins, and are converged to about 5%, except beside narrow peaks and in dips. Those at the Fermi level are averaged over about 0.1 eV, so beside a steep edge they take in its tail.", "The rest of the states lies in shells that aren't named, such as most elements' outer s, or in no orbital, as between the atoms. Most metals' empty p shells aren't projected on, so their neighbours' counts and shares take in part of that weight.", "The d shell of Sc is wide enough to take in part of the neighbours' states, so its weight in the filled states and at the Fermi level can be too high."], "caution": "The crystal's structure or ground state is in some doubt; see the notes after the results.", "structure": {"cell": {"a": 8.372, "b": 4.819, "c": 10.568, "beta": 108.31}, "sites": [["Sc", "2e", 0.0384, 0.25, 0.4169], ["Sc", "2e", 0.2559, 0.25, -0.0003], ["Sc", "2e", 0.3612, 0.25, 0.3295], ["Sc", "2e", 0.4002, 0.25, 0.6229], ["Sc", "2e", 0.6587, 0.25, 0.1937], ["Sc", "2e", 0.8385, 0.25, 0.8323], ["Ga", "2e", 0.5431, 0.25, 0.8979], ["Al", "2e", 0.1103, 0.25, 0.7154], ["Al", "2e", 0.7292, 0.25, 0.5306], ["Al", "2e", 0.9729, 0.25, 0.1246]], "relaxed_in": "r²SCAN", "starting_structure": "a calculated one from the Alexandria database"}, "values": {"filled_shells": {"Sc 3d": {"electrons_per_atom": 1.9, "centre_eV": -1.41, "lower_mark_eV": -4.2, "upper_mark_eV": -0.2}, "Ga 4s": {"electrons_per_atom": 1.3, "centre_eV": -6.6, "lower_mark_eV": -8.0, "upper_mark_eV": -4.0}, "Ga 4p": {"electrons_per_atom": 2.6, "centre_eV": -2.23, "lower_mark_eV": -4.7, "upper_mark_eV": -0.8}, "Al 3p": {"electrons_per_atom": 2.5, "centre_eV": -2.26, "lower_mark_eV": -5.0, "upper_mark_eV": -0.7}}, "states_at_the_fermi_level_per_eV_per_atom": 0.65, "mean_states_per_eV_per_atom_in_ranges_from_the_fermi_level": {"−1.5 to 0 eV": 0.7, "−0.3 to 0 eV": 0.76, "0 to 0.3 eV": 0.79, "0 to 1.5 eV": 0.98}, "shares_at_the_fermi_level_percent": {"Sc 3d": 80, "Al 3p": 9, "Ga 4p": 2, "the rest": 8}, "states_at_the_fermi_level_per_eV_per_atom_of_its_element": {"Sc 3d": 0.86, "Ga 4s": 0.01, "Ga 4p": 0.14, "Al 3p": 0.2}}, "ground_state": {"method": "r²SCAN", "program": "our DFT code", "energy_above_hull_meV_per_atom": 47, "magnetic_order": "antiferromagnetic", "kind_of_order_is_decided_in_this_method": false}, "notes_on_the_results": {"notes": ["Within 1.5 eV of the Fermi level the density of states, per eV and atom and averaged over about 0.1 eV, is highest (1.40) at the upper end of that range. Within 1.5 eV of the Fermi level it is lowest (0.55) at −0.55 eV.", "The remaining notes are on the crystal's structure and ground state.", "The magnetic order is undecided, since the lowest states are too close to rank with confidence. DFT often gives a metal weak moments that the real one lacks, so this one's may not be real."]}, "run_times": {"this_property": ["Our DFT code, r²SCAN single point with density of states (40 atoms, 96 k-points, 490-point k-mesh for the density of states, spin-polarised): 14 min on 16 vCPUs (AMD EPYC)."]}}